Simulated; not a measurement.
{"formula": "Mg8IrCu2", "space_group": "C2/m", "property": "plasma frequency and Fermi velocity", "method": {"name": "r²SCAN", "program": "The DFT code and BoltzTraP2 26.3.1", "known_error": "In our tests on 28 metals, its plasma frequencies missed the measured ones by 13% in the median and were mostly too high, most of all in the magnets Fe and FeSn, at 1.7 and 2.6 times the measured."}, "notes": ["BoltzTraP2 interpolated the bands from 6344 irreducible k-points. The sums over the Fermi surface are at 300 K, without spin–orbit coupling. The plasma frequency is Drude's, unscreened. All electrons are taken to have one mean free path λ, which isn't calculated. Correlations that make electrons heavier are left out."], "structure": {"cell": {"a": 14.772, "b": 4.482, "c": 6.517, "beta": 112.38}, "sites": [["Mg", "4i", 0.1063, 0, 0.4391], ["Mg", "4i", 0.1667, 0, 0.9309], ["Mg", "4i", 0.3227, 0, 0.7523], ["Mg", "4i", 0.4742, 0, 0.2201], ["Ir", "2a", 0, 0, 0], ["Cu", "4i", 0.3126, 0, 0.3271]], "relaxed_in": "r²SCAN", "starting_structure": "a calculated one from the Alexandria database"}, "values": {"plasma_frequency_eV": 5.42, "rms_fermi_velocity_1e5_m_per_s": 7.68, "resistivity_times_mean_free_path_1e-16_ohm_m2": 13.4, "lowest_plasma_frequency_eV": 4.57, "highest_plasma_frequency_eV": 5.95, "resistivity_times_mean_free_path_along_best_axis_1e-16_ohm_m2": 11.2, "resistivity_times_mean_free_path_along_worst_axis_1e-16_ohm_m2": 18.1}, "ground_state": {"method": "r²SCAN", "program": "dft", "energy_above_hull_meV_per_atom": 71, "magnetic_order": "none"}, "notes_on_the_results": {"notes": ["The plasma frequency is 5.95 eV at 10° from c, 5.65 along b and 4.57 at 10° from the normal to the bc plane, with a root mean square of 5.42. On their own k-mesh, these sums have 0.35 states per eV and atom at the Fermi level.", "The resistivity times λ is 11.2 × 10⁻¹⁶ Ω m² at 9° from c, 12.6 along b and 18.1 at 9° from the normal to the bc plane, with a harmonic mean of 13.4."]}, "run_times": {"this_property": ["r²SCAN single point with band energies, 14 runs (11 atoms, 243 k-points): from 11 s (bands at 296 k-points) to 40 s (bands at 1,035 k-points) on 16 vCPUs, summing to 5.3 min.", "BoltzTraP2, band interpolation and Boltzmann transport, 4 runs (11 atoms, 6 bands): from 7 s (112 irreducible k-points) to 26 s (2,071 irreducible k-points) on 4 vCPUs (AMD EPYC), summing to 52 s.", "BoltzTraP2, band interpolation and Boltzmann transport (11 atoms, 6 bands, 6,344 irreducible k-points): 1.9 min on 32 vCPUs (AMD EPYC).", "Together these used 2.5 vCPU-hours."]}}